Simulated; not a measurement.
{"formula": "MnScSn2Te5", "space_group": "Cmc2_1", "property": "electric field gradients and quadrupole couplings", "method": {"name": "r²SCAN+rVV10", "program": "dft", "known_error": "In our tests on 74 crystals, none a known magnet or with a U, 83 quadrupole couplings lay typically 10% from the measured ones, but small ones can be far off, and in four salts with nearly degenerate d orbitals Fe's Mössbauer splittings were mostly 1.6 to 3 times too large."}, "notes": ["The gradients are for atoms at rest. Vzz is the tensor's principal value of largest size. A coupling is the size of eQVzz/h, for the isotope's tabulated quadrupole moment Q (Stone, IAEA, INDC(NDS)-0833, 2021). A site's number counts its element's sites in the structure's order.", "Spin–orbit coupling is left out, which can move the gradients at and beside Sn and Te. In our tests it moved some heavy elements' by next to nothing, and Bi's in Bi₂Se₃ by over half.", "The gradients are those of the magnetic state, whose order, uneven filling of the orbitals or slight distortion can give a site a gradient or an asymmetry that the structure's symmetry forbids. Where it makes a site's atoms differ, the largest is given. An NQR line leaves out the hyperfine field of that order, which would split it.", "The remaining notes are on the crystal's structure and ground state.", "r²SCAN+rVV10 can give a metal moments that are too large, or that the real one lacks, and can choose the wrong order."], "caution": "The crystal's structure or ground state is in some doubt; see the notes after the results.", "values": {"sites": {"Mn": {"Vzz_1e21_V_per_m2": -2.1, "asymmetry": 0.71, "isotope": "55Mn", "quadrupole_coupling_size_MHz": 16.7, "highest_NQR_line_MHz": 4.64}, "Sc": {"Vzz_1e21_V_per_m2": 1.67, "asymmetry": 0.26, "Vzz_axis": "at 13° to its shortest bond (to Te)", "isotope": "45Sc", "quadrupole_coupling_size_MHz": 8.86, "highest_NQR_line_MHz": 1.89}, "Sn1": {"Vzz_1e21_V_per_m2": -6.68, "asymmetry": 0.28}, "Sn2": {"Vzz_1e21_V_per_m2": 10.8, "asymmetry": 0.48}, "Te1": {"Vzz_1e21_V_per_m2": -19.0, "asymmetry": 0.28}, "Te2": {"Vzz_1e21_V_per_m2": -28.5, "asymmetry": 0.71}, "Te3": {"Vzz_1e21_V_per_m2": 28.5, "asymmetry": 0.14}, "Te4": {"Vzz_1e21_V_per_m2": 6.25, "asymmetry": 0.1}, "Te5": {"Vzz_1e21_V_per_m2": 15.4, "asymmetry": 0.58}}}, "structure": {"cell": {"a": 4.181, "b": 19.306, "c": 13.928}, "sites": [["Mn", "4a", 0, 0.0802, 0], ["Sc", "4a", 0, 0.2987, 0.3911], ["Sn", "4a", 0, 0.3353, 0.7294], ["Sn", "4a", 0, 0.429, 0.0449], ["Te", "4a", 0, 0.0006, 0.1559], ["Te", "4a", 0, 0.1491, 0.3785], ["Te", "4a", 0, 0.1863, 0.7472], ["Te", "4a", 0, 0.2139, 0.0395], ["Te", "4a", 0, 0.4595, 0.3909]], "relaxed_in": "r²SCAN+rVV10", "starting_structure": "a calculated one from the Alexandria database"}, "ground_state": {"method": "r²SCAN+rVV10", "program": "dft", "energy_above_hull_meV_per_atom": 73, "magnetic_order": "ferromagnetic", "kind_of_order_is_decided_in_this_method": false}, "notes_on_the_results": {"notes": ["At Mn, Sn1, Sn2, Te1, Te2, Te3, Te4 and Te5, a coarser mesh of k-points may change the gradient by up to a quarter, or by 0.04 × 10²¹ V/m² where it is small.", "The remaining notes are on the crystal's structure and ground state.", "The magnetic order is undecided, since the lowest states are too close to rank with confidence."]}, "run_times": {"this_property": ["r²SCAN+rVV10 single point with electric field gradients, 2 runs (18 atoms, spin-polarised): 3.5 min (180 k-points) and 5.9 min (432 k-points) on 16 vCPUs (AMD EPYC)."]}}